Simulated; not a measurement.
{"formula": "Ni0.375Cu0.625WO4", "space_group": "P2/c", "property": "random alloy", "of": {"alloy": "Ni1-xCuxWO4", "x": 0.625}, "method": {"name": "r²SCAN+U (U = 2.4 eV on Ni and 3 eV on W) on a special quasirandom cell of 96 atoms, at 0 K and without the entropy of mixing; the gap is HSE06's without spin–orbit coupling, from that cell's highest filled level to its lowest empty one", "program": "The DFT code, and icet 4.0 for the arrangement", "known_error": "In our tests on 44 magnetic insulators of 3d metals, HSE06 missed the measured gap, mostly an edge of absorption, by 0.7 eV on average, and was usually too wide."}, "notes": ["The gap is that of one small arrangement, whose outermost levels may lie on a few atoms, so it can differ in a larger cell.", "In our tests two codes' mixing energies differed by up to 1.3 meV per atom, which here would be 0.03 eV in the interaction parameter.", "r²SCAN+U can choose the wrong magnetic order for an end member, or give one to a crystal that really has none.", "The distances are means over each shared site's 6 nearest atoms.", "The formation energy is relative to fcc Cu, Ni's fitted energy, W's fitted energy and O₂'s fitted energy.", "r²SCAN binds monovalent Cu in oxides too weakly against divalent Cu and the metal, by about 0.1 eV for each Cu atom in our test against measurement. So it makes Cu₂O unstable against CuO and Cu, though the real one is stable."], "values": {"band_gap_eV": 3.28, "mixing_energy_meV_per_atom": 8.2, "interaction_parameter_eV_per_shared_site": 0.209, "formation_energy_eV_per_atom": -1.807, "net_spin_moment_μB_per_atom": 0.0, "mean_sizes_of_spin_moments_in_atomic_spheres_μB": {"Cu": 0.69, "Ni": 1.7}, "density_g_per_cm3": 7.88, "volume_Å3_per_atom": 10.87, "volume_above_vegards_law_percent": -0.9, "mean_nearest_neighbour_distances_Å": {"Ni–O": 2.08, "Cu–O": 2.09}}, "structure": {"cell": {"a": 4.643, "b": 5.759, "c": 4.893, "beta": 91.63}, "sites": [[{"Ni": 0.375, "Cu": 0.625}, "2e", 0, 0.1589, 0.25], ["W", "2f", 0.5, 0.6767, 0.25], ["O", "4g", 0.2411, 0.1283, 0.5888], ["O", "4g", 0.2823, 0.3929, 0.0643]], "relaxed_in": "r²SCAN+U", "starting_structure": "one between the relaxed NiWO4 and CuWO4, both begun in the structure of NiWO4, which is a measured one from the Crystallography Open Database"}, "ground_state": {"method": "r²SCAN+U", "program": "dft", "energy_above_hull_meV_per_atom": 13}, "notes_on_the_results": {"notes": ["Among measured and predicted phases the hull is of WO3 (Pbcn), NiWO4 (P2/c) and CuO (C2/c), and lies 5 meV per atom below the end members in this structure, from which the mixing energy is taken.", "The cell's spins were started in the antiferromagnetic order that was found for NiWO4. No other start was tried, so a lower state may exist, and a real alloy's spins may be disordered. The mixing energy is taken from each end member's own lowest state, which for CuWO4 is antiferromagnetic.", "The search for the arrangement kept half of the Cu atoms on the sites of each direction of spin, as a random alloy has them on average. The cell is partly ordered, since its pairs' correlations miss a random alloy's by up to 0.56, so its mixing energy may differ from a random alloy's.", "The structure is the supercell's average, in NiWO4's symmetry, and the atoms lie up to 0.16 Å from its sites. A learned potential took the relaxation's first steps, and DFT finished it."]}, "run_times": {"this_property": ["r²SCAN+U single point, 15 runs: from 8 s (12 atoms, 72 k-points, light settings) to 84 s (24 atoms, 150 k-points, spin-polarised) on 4 vCPUs, summing to 5.2 min.", "r²SCAN+U single point, 7 runs (spin-polarised): from 7 s (24 atoms, 36 k-points, light settings) to 12 min (96 atoms, 4×4×4 k-mesh) on 16 vCPUs, summing to 13 min.", "r²SCAN+U relaxation (12 atoms, 72 k-points, spin-polarised, 7 steps): 41 s on 4 vCPUs (Intel Xeon Platinum 8488C).", "r²SCAN+U relaxation (96 atoms, 12 k-points, spin-polarised, 7 steps): 4.9 min on 16 vCPUs (Intel Xeon).", "r²SCAN+U single point with band energies, 3 runs (24 atoms, spin-polarised): from 61 s (150 k-points, bands at 26 k-points) to 69 s (24 k-points, bands at 15 k-points) on 4 vCPUs, summing to 3.3 min.", "r²SCAN+U single point with band energies, 2 runs (96 atoms, 4×4×4 k-mesh, spin-polarised): 14 min (bands at 53 k-points) and 34 min (bands at 120 k-points) on 16 vCPUs (Intel Xeon).", "r²SCAN+U+SOC single point with band energies (24 atoms, 24 k-points, bands at 15 k-points): 99 s on 16 vCPUs (AMD EPYC).", "The learned potential PET-MAD, first guess at the structure, which DFT may not use (12 atoms): 11 s on 4 vCPUs (AMD EPYC).", "r²SCAN+U single point, 8 runs (12 atoms): from 10 s (144 k-points, light settings) to 21 s (144 k-points, spin-polarised, light settings) on 4 vCPUs (AMD EPYC), summing to 2.0 min.", "r²SCAN+U single point, 19 runs (spin-polarised): from 11 s (24 atoms, 80 k-points, light settings) to 37 s (24 atoms, 144 k-points) on 16 vCPUs (AMD EPYC), summing to 5.0 min.", "r²SCAN+U relaxation, 4 runs (spin-polarised): from 16 s (12 atoms, 144 k-points, 7 steps) to 69 s (24 atoms, 144 k-points, 10 steps) on 16 vCPUs (AMD EPYC), summing to 2.8 min.", "r²SCAN+U single point with band energies, 3 runs (24 atoms, 144 k-points, spin-polarised): from 26 s (bands at 15 k-points) to 57 s (bands at 155 k-points) on 16 vCPUs (AMD EPYC), summing to 1.9 min.", "The learned potential PET-OMat, relaxations of the shaken end members, with the choice of their supercell (96 atoms): 56 s on 4 vCPUs (AMD EPYC).", "icet and the learned potential PET-OMat, search for a special quasirandom structure, and its relaxation to start DFT from, 2 runs (96 atoms): 73 to 85 s each on 4 vCPUs (AMD EPYC).", "HSE06 single point with band energies (96 atoms, 8 k-points, bands at 3 k-points, spin-polarised): 42 min on 32 vCPUs (Intel Xeon).", "Together these used 44 vCPU-hours.", "Of these, the runs added for a random alloy's supercell (methods run: r²SCAN+U, a learned potential, HSE06) used 44 vCPU-hours.", "A calculation may also rest on runs that weren't added for it.", "Its runs, timed or not, include those on its pure end members."]}}